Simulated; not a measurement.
{"property": "core-level binding energies and their shifts (XPS)", "surface": "bare RuAl(110)", "species": "TiI4 (titanium tetraiodide), adsorbed whole. Its Ti is bonded to 2 Al and 2 Ru of the surface; 3 of its I are each bonded to 2 Ru of the surface; 1 of its I is bonded to 1 Ru of the surface.", "structure_from": "r²SCAN+rVV10 in our DFT code relaxed it, after a search with a learned potential. It's a structure in which the adsorbate stays whole, but not the lowest. In that functional it lies at -5.19 eV from the clean slab and the free adsorbate.", "series": ["Core levels after adsorption of compounds of Ti on bare RuAl(110), changing the ligands", "Core levels after adsorption of the compounds MI4 on bare RuAl(110), changing the central atom M", "Core levels after adsorption of TiI4 on bare silicides and aluminides, changing the compound"], "slab": "The slab was cut from the bulk crystal, with 4 atomic layers. The lowest 2 are held at the bulk's places. Here its cell has 32 Ru, 32 Al, Ti and 4 I in all, on 1.00 nm², which makes 1.00 of the added species per nm².", "definition": "A binding energy is the energy that takes one electron out of that atom's core shell, with the other electrons relaxed and the nuclei held, as in the main line of an X-ray photoelectron spectrum (XPS). It counts from the Fermi level. For a shift from a gas, the clean face's work function is added. A shift is this line less the other, so that a positive one is a higher binding energy. Its initial-state part is the change in the depth of the shell's Kohn–Sham level without a hole, and its final-state part is the rest, which is negative where the hole is better screened. Satellites, multiplets and vibrations are left out.", "method": "Plane-wave PAW DFT in VASP 6.6.1, in r²SCAN, RPBE and PBEsol, all on that one structure, with a cutoff of 450 eV, real-space projectors, Gaussian smearing of 0.15 eV, a Γ-centred 3×3 mesh, and the Coulomb kernel cut off across the vacuum. The PAW files are Ru, Al_GW, Ti_sv and I. Each energy is the difference of two self-consistent total energies, with and without the hole (ΔSCF). The hole is spherical and has no spin, and the rest of the core is frozen. The runs have no spin. The electron goes to the Fermi level. Our own classical correction, for a charge and its mirror image with the calculated dipole, takes out the repulsion of the hole's periodic images. Charges are Bader's, from critic2, and count the hole's own. They're only a rough guide to a shift, since a hole makes its atom's basin swell, and the border between two atoms of one element moves easily. So a species' gain of Bader electrons overstates what the hole draws from the slab, most of all where its atom is bonded to the surface. A bond here is a distance within about 0.4 Å of the sum of two covalent radii.", "scale": "The calculation gives only differences, so each functional is made to match one measured line of each element, which no shift depends on: Ti 2p3/2 at 453.8 eV from the Fermi level in titanium (as given by the X-Ray Data Booklet); I 3d5/2 at 627.56 eV in HI gas (as given by Beach, 1985); Ru 3d5/2 at 280 eV from the Fermi level in ruthenium (as given by the X-Ray Data Booklet); Al 2p3/2 at 72.7 eV from the Fermi level in aluminium (as given by Preobrajenski et al., 2021).", "known_errors": "Our lab check was on faces of metals, clean and with atoms or small molecules. r²SCAN missed 19 measured shifts of the substrate's own top atoms by 0.07 eV on average, or 20% of their mean size (RPBE by 0.06 eV and PBEsol by 0.06 eV), and by 0.1 at most, and had the right sign in 15 of the 15 of 0.2 eV or more. It missed 34 binding energies by 0.20 eV on average, or 0.05% (RPBE by 0.26 eV and PBEsol by 0.27 eV), and by 0.7 at most. In a change of those from one species or surface to another it missed by 0.29 eV, or 23% of the changes' mean size. That met our own marks. It had no case like this one, with such a species on this sort of substrate, so these values' errors may be larger. A transition metal's own line in a compound is less sure: r²SCAN missed 6 measured shifts of Ti, Cr, Fe and Co between gases by 0.45 eV on average, or 18% (HSE06 by 0.30 eV). The scale of Ti, Ru and Al is set in a metallic crystal, and carries over to other materials less well. On such scales r²SCAN's binding energies of gases were off from measurements by -0.1 to +0.1 eV for Sn, -1.2 to -0.3 eV for Ti, -1.1 to -0.3 eV for Cr, +0.3 to +0.4 eV for Fe and +0.2 to +0.9 eV for Co (at most 0.3%), and no other element was tested. A distance between such a line and another element's has that error too, and shifts between like compounds should be surer. On the molecules by which we chose the PAW files, r²SCAN's shifts differed on average from those of all-electron PySCF, whose whole core relaxes, by 0.09 eV for Ti (3%; 3 molecules; 0.10 eV in the final-state part alone), 0.05 eV for I (1%; 3 molecules; 0.32 eV in the final-state part alone), 0.34 eV for Ru (5%; 3 molecules; 0.07 eV in the final-state part alone) and 0.15 eV for Al (6%; 6 molecules; 0.09 eV in the final-state part alone). In tests on Al, Cu or Ru, a line moved by 0.02 eV on average and 0.07 at most with the holes twice as far apart, at the same coverage (6 holes, in PBEsol); by 0.01 eV on average and 0.02 at most with a finer k-mesh (6 holes, in PBEsol); by 0.04 eV on average and 0.14 at most with a cutoff of 600 eV and exact projectors (6 holes, in r²SCAN). At the top of a tall species the holes' distance moved one by 0.11 eV. No thicker slab of a metal was tested. No shift of a surface species from a free molecule was checked against measurements, and such a one also has the error of the face's vacuum level. The lines are for this coverage, and include the field of the species in the other cells. In three PBEsol tests outside metals, a quarter of the coverage moved a line by 0.14 to 0.37 eV, or 14 to 27% of the species' change to the vacuum level. A line also depends on its structure: bonds 0.02 Å shorter moved one molecule's Hf 4f by 0.22 eV.", "doubts_on_the_structure": ["It counts as whole, but has 2 I–Ti bonds stretched by over 18%, and so has gone part of the way to a reaction."], "substrate": {"about": "Its own lines are of a hole in a supercell of 128 atoms of the bulk crystal, at the slab's calculated lattice. The scales' crystals have lattices of their own, so even a pure metal's line can differ a little from the one that sets its scale.", "binding_energy_eV": {"Ru 3d5/2": {"r²SCAN": 278.67, "RPBE": 278.71, "PBEsol": 278.68}, "Al 2p3/2": {"r²SCAN": 71.62, "RPBE": 71.71, "PBEsol": 71.67}}, "clean_face's_work_function_eV": {"r²SCAN": 4.75, "RPBE": 4.58, "PBEsol": 4.8}, "work_function_with_the_species_in_r²SCAN_eV": 4.3}, "lines": [{"line": "Ti 2p3/2", "atom": "Ti1", "which_is": "Ti in TiI4, bonded to 4 I, and to 2 Ru and 2 Al of the surface", "atoms_like_it_with_itself": 1, "bond_lengths_ang": {"I": [2.77, 2.81, 3.02, 3.03], "surface Ru": [2.38, 3.01], "surface Al": [2.63, 2.91]}, "height_over_the_clean_face's_outermost_heavy_atom_ang": 2.0, "doubt": "So cases with and without spin compare poorly.", "binding_energy_eV": {"RPBE": 454.35, "PBEsol": 454.34}, "shifts": [{"from": "free TiI4's Ti bonded to 4 I", "eV": {"RPBE": -3.85, "PBEsol": -3.68}, "initial-state_part_in_r²SCAN_eV": -1.33, "final-state_part_in_r²SCAN_eV": -2.69}], "in_r²SCAN": {"bader_charge_without_and_with_the_hole_e": [1.32, 0.92], "species'_gain_of_bader_electrons_with_the_hole": 1.26, "correction_for_the_hole's_images_already_included_eV": 0.0}}, {"line": "I 3d5/2", "atom": "I2", "which_is": "I in TiI4, bonded to Ti, and to 2 Ru of the surface", "atoms_like_it_with_itself": 3, "bond_lengths_ang": {"Ti": [2.81], "surface Ru": [2.75, 2.88]}, "height_over_the_clean_face's_outermost_heavy_atom_ang": 2.5, "binding_energy_eV": {"r²SCAN": 619.94, "RPBE": 620.0, "PBEsol": 620.02}, "shifts": [{"from": "free TiI4's I bonded to Ti", "eV": {"r²SCAN": -1.46, "RPBE": -1.49, "PBEsol": -1.35}, "initial-state_part_in_r²SCAN_eV": 0.84, "final-state_part_in_r²SCAN_eV": -2.3}], "in_r²SCAN": {"bader_charge_without_and_with_the_hole_e": [-0.38, -0.04], "species'_gain_of_bader_electrons_with_the_hole": 0.8, "range_of_the_like_atoms'_initial-state_shifts_from_this_one_eV": [-0.02, 0.1], "correction_for_the_hole's_images_already_included_eV": -0.01}}, {"line": "I 3d5/2", "atom": "I3", "which_is": "I in TiI4, bonded to Ti, and to Ru of the surface", "atoms_like_it_with_itself": 1, "bond_lengths_ang": {"Ti": [2.77], "surface Ru": [2.73]}, "height_over_the_clean_face's_outermost_heavy_atom_ang": 2.9, "binding_energy_eV": {"r²SCAN": 619.48, "RPBE": 619.57, "PBEsol": 619.58}, "shifts": [{"from": "free TiI4's I bonded to Ti", "eV": {"r²SCAN": -1.92, "RPBE": -1.93, "PBEsol": -1.79}, "initial-state_part_in_r²SCAN_eV": 0.17, "final-state_part_in_r²SCAN_eV": -2.09}], "in_r²SCAN": {"bader_charge_without_and_with_the_hole_e": [-0.44, -0.02], "species'_gain_of_bader_electrons_with_the_hole": 0.76, "correction_for_the_hole's_images_already_included_eV": -0.01}}, {"line": "Ru 3d5/2", "atom": "Ru4", "which_is": "surface Ru bonded to 6 Al and 4 Ru, and to 2 I and Ti of the species", "atoms_like_it_with_itself": 1, "bond_lengths_ang": {"Al": [2.58, 2.59, 2.69, 2.75, 2.85, 2.89], "Ru": [2.94, 3.02, 3.21, 3.32], "species I": [2.76, 2.78], "species Ti": [3.01]}, "height_over_the_clean_face's_outermost_heavy_atom_ang": 0.4, "binding_energy_eV": {"r²SCAN": 279.06, "RPBE": 279.07, "PBEsol": 279.06}, "shifts": [{"from": "the substrate's own line", "eV": {"r²SCAN": 0.39, "RPBE": 0.36, "PBEsol": 0.38}, "initial-state_part_in_r²SCAN_eV": 0.54, "final-state_part_in_r²SCAN_eV": -0.15}], "in_r²SCAN": {"bader_charge_without_and_with_the_hole_e": [-1.26, -1.15], "correction_for_the_hole's_images_already_included_eV": 0.0}}, {"line": "Al 2p3/2", "atom": "Al5", "which_is": "surface Al bonded to 6 Ru and 3 Al, and to Ti of the species", "atoms_like_it_with_itself": 2, "bond_lengths_ang": {"Ru": [2.4, 2.44, 2.54, 2.54, 2.58, 2.6], "Al": [2.78, 2.78, 2.94], "species Ti": [2.63]}, "height_over_the_clean_face's_outermost_heavy_atom_ang": -0.2, "binding_energy_eV": {"r²SCAN": 71.53, "RPBE": 71.64, "PBEsol": 71.62}, "shifts": [{"from": "the substrate's own line", "eV": {"r²SCAN": -0.09, "RPBE": -0.07, "PBEsol": -0.05}, "initial-state_part_in_r²SCAN_eV": 0.07, "final-state_part_in_r²SCAN_eV": -0.16}], "in_r²SCAN": {"bader_charge_without_and_with_the_hole_e": [1.82, 0.31], "range_of_the_like_atoms'_initial-state_shifts_from_this_one_eV": [0.0, 0.3], "correction_for_the_hole's_images_already_included_eV": 0.0}}, {"line": "Ru 3d5/2", "atom": "Ru6", "which_is": "surface Ru bonded to 6 Al and 4 Ru, and to Ti and I of the species", "atoms_like_it_with_itself": 1, "bond_lengths_ang": {"Al": [2.5, 2.6, 2.68, 2.73, 2.73, 2.73], "Ru": [2.87, 3.03, 3.03, 3.18], "species Ti": [2.38], "species I": [2.88]}, "height_over_the_clean_face's_outermost_heavy_atom_ang": 0.2, "binding_energy_eV": {"r²SCAN": 279.0, "RPBE": 279.03, "PBEsol": 279.02}, "shifts": [{"from": "the substrate's own line", "eV": {"r²SCAN": 0.33, "RPBE": 0.33, "PBEsol": 0.34}, "initial-state_part_in_r²SCAN_eV": 0.31, "final-state_part_in_r²SCAN_eV": 0.02}], "in_r²SCAN": {"bader_charge_without_and_with_the_hole_e": [-1.61, -1.49], "correction_for_the_hole's_images_already_included_eV": 0.0}}, {"line": "Ru 3d5/2", "atom": "Ru7", "which_is": "surface Ru bonded to 6 Al and 4 Ru, and to I of the species", "atoms_like_it_with_itself": 4, "bond_lengths_ang": {"Al": [2.52, 2.54, 2.58, 2.58, 2.59, 2.62], "Ru": [2.94, 3.01, 3.03, 3.03], "species I": [2.66]}, "height_over_the_clean_face's_outermost_heavy_atom_ang": 0.0, "binding_energy_eV": {"r²SCAN": 278.69, "RPBE": 278.73, "PBEsol": 278.71}, "shifts": [{"from": "the substrate's own line", "eV": {"r²SCAN": 0.02, "RPBE": 0.02, "PBEsol": 0.03}, "initial-state_part_in_r²SCAN_eV": 0.05, "final-state_part_in_r²SCAN_eV": -0.03}], "in_r²SCAN": {"bader_charge_without_and_with_the_hole_e": [-1.78, -1.61], "range_of_the_like_atoms'_initial-state_shifts_from_this_one_eV": [-0.03, 0.14], "correction_for_the_hole's_images_already_included_eV": 0.0}}], "agreement_of_the_functionals": {"shifts_whose_sign_they_agree_on": 5, "shifts_whose_sign_they_disagree_on": 0, "other_shifts_within_0.1_eV_of_zero_in_one_or_more": 2, "their_mean_span": "0.10 eV, or 8% of the shifts' mean size"}, "clean_face's_top_atoms'_binding_energies_in_r²SCAN_eV": ["Ru bonded to 6 Al and 4 Ru, 0.0 Å deep: 278.53", "Al bonded to 6 Ru and 4 Al, 0.0 Å deep: 71.71", "Al bonded to 8 Ru and 6 Al, 2.1 Å deep: 71.68", "Ru bonded to 8 Al and 6 Ru, 2.1 Å deep: 278.81"], "structure": {"about": "In Å, with z along the outward normal. The atoms with lines are numbered, and the rest of the species and the slab's nearest atoms follow.", "cell_ang": [[11.907, 0.0, 0.0], [-5.954, 8.42, 0.0], [0.0, 0.0, 20.0]], "atoms": ["Ti1 0.00 0.00 0.00", "I2 -2.01 1.89 0.50", "I3 2.24 1.40 0.84", "Ru4 -0.26 -2.52 -1.62", "Al5 1.24 -0.53 -2.26", "Ru6 -0.38 1.46 -1.84", "Ru7 2.66 -2.62 -1.98", "I 1.59 -2.52 0.46", "I -2.07 -2.16 0.43", "Ru 2.71 -0.52 -4.16", "Ru -0.32 -0.52 -4.14", "Al -1.85 -0.55 -2.18", "Al 4.16 -4.64 -2.09", "Ru 2.65 1.55 -1.86", "Al 1.17 -2.63 -4.08", "Al 4.17 -0.53 -2.05", "Al 1.18 -4.75 -2.06", "Al 4.17 -2.62 -4.11", "Al -1.81 1.60 -4.10", "Ru -3.26 -2.65 -1.96", "Al 1.19 1.59 -4.06", "Al 1.19 3.68 -2.03", "Ru -3.25 1.62 -1.94", "Al -1.79 -4.76 -2.03", "Al -1.79 -2.64 -4.07", "Ru 2.67 -4.72 -4.14", "Ru 5.69 -2.60 -2.04", "Ru -0.30 3.69 -4.11", "Ru -0.31 -4.73 -4.10"]}, "run_times": ["the ground state of a slab in VASP, in PBEsol and then RPBE and then r²SCAN (69 atoms): 1,029 s on 16 vCPUs (AMD EPYC).", "a core hole of a slab in VASP, in PBEsol and then RPBE and then r²SCAN, 7 runs (69 atoms): 685 to 2,347 s each on 16 vCPUs (AMD EPYC, Intel Xeon)."]}